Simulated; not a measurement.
{"formula": "CsAs2Se3", "space_group": "Pnma", "property": "point defect", "of": {"defect": "S on Se's site", "site": ["Se", "8d", 0.1151, 0.5117, 0.3372]}, "method": {"name": "r²SCAN+rVV10 supercell at one k-point, searched from several starting structures in PBEsol, corrected for its size, and set against HSE06's band edges", "program": "VASP 6.6.1, with our DFT code for the band edges and the permittivity, and pydefect 0.10.1 for the correction"}, "notes": ["Charges from +2 to −2 were calculated, in a supercell of 96 atoms whose images lie 14.9 Å apart. There, at one mean-value k-point, away from Γ, VASP relaxed 19 defect structures with PBEsol, and then, with r²SCAN+rVV10, the best at each charge that the defect held. A relaxation stops, often at its first step in the second functional, once it is predicted to gain under 4 meV more in the first or 8 meV in the second, and that gain is counted. One that runs out of steps may have up to 50 meV left. The size correction (after Kumagai and Oba) uses a static permittivity of 10.2 to 16.5 by axis. Of three sites it is on the one that is lowest at a charge of 0, by 0.04 and 0.08 eV in PBEsol. Its other charges were started only there, and on another site its levels may differ. Of the four sites that Se has, only three were calculated.", "An electron that might trap itself beside it wasn't sought. Only the nearest neighbours are listed, so longer bonds may be left out.", "The remaining notes are on the crystal's structure and ground state.", "The gap in r²SCAN+rVV10 is typically 20 to 30% too narrow, by our tests."], "caution": "Some of these results are doubtful; see the notes after them.", "structure": {"cell": {"a": 14.734, "b": 7.474, "c": 13.357}, "sites": [["Cs", "4c", 0.0808, 0.25, 0.0964], ["Cs", "4c", 0.4061, 0.25, 0.0886], ["As", "4c", 0.2896, 0.25, 0.434], ["As", "4c", 0.4852, 0.25, 0.7785], ["As", "8d", 0.2439, 0.5812, 0.2275], ["Se", "4c", 0.0945, 0.25, 0.5936], ["Se", "4c", 0.3918, 0.25, 0.57], ["Se", "8d", 0.1151, 0.5117, 0.3372], ["Se", "8d", 0.1396, 0.0085, 0.8545]], "relaxed_in": "r²SCAN+rVV10", "starting_structure": "a calculated one from the Materials Project"}, "values": {"stable_charges": null, "transition_levels": null, "formation_energy_with_fermi_level_at_valence_band_top_eV": null, "formation_energy_with_fermi_level_in_mid_gap_eV": null}, "ground_state": {"method": "r²SCAN+rVV10", "program": "our DFT code", "energy_above_hull_meV_per_atom": 0, "magnetic_order": "none"}, "notes_on_the_results": {"notes": ["The band edges are HSE06's, by our DFT code, 2.1 eV apart. Aligned by the mean electrostatic potential, HSE06's valence-band top lies 0.19 eV below r²SCAN+rVV10's, and its conduction-band bottom 0.23 eV above r²SCAN+rVV10's, whose gap is 1.67 eV with the supercell's settings. Unless it is said below, a deep level stays put while those edges move, so its depth changes by that edge's shift.", "The defect's levels aren't settled, since the search for a trapped hole found only one that has at most a quarter of its orbital on any one atom, and whose depth this method can't give.", "What follows is what came out all the same, and none of it is settled. As the Fermi level rises through the gap, the defect's charge goes from 0 to −2. (0/−2) isn't settled: at a charge of −1, its hole might trap itself in so polar a crystal, and no distortion that would trap it was calculated. Whatever that state's energy, the charges 0 and −2 cross 1.79 eV above the valence-band top and 0.29 eV below the conduction-band bottom. The charge of 0 may not be stable at all, since the state at a charge of −1 may lie lower.", "At a charge of 0, it has 2 As at 2.31 Å, where Se had 2 As at 2.45 Å. At a charge of −2, it has 2 As at 2.26 to 2.45 Å, where Se had 2 As at 2.45 Å, and 2 Se atoms have moved 0.8 Å off their sites.", "At a charge of +2 it can rearrange, but the best such structure that was found misses being stable by 0.44 eV where it comes nearest: it has 1 Se at 2.23 Å and 2 As at 2.49 to 2.58 Å, where Se had 2 As at 2.45 Å, and lies 0.8 Å off the site.", "Formation energy, not settled: 0.01 eV with the Fermi level in mid-gap (0.01 eV at the valence-band top and −0.56 eV at the conduction-band bottom), under the conditions of growth that favour the defect most, with chemical potentials, counted from the elements at 0 K, of −0.22 eV for S and −0.13 eV for Se, in equilibrium with solid CsAs₂S₃ (structure by analogy). Where the energy is below zero, the defect would form until it had moved the Fermi level.", "These further numbers aren't settled. At a charge of +1 the search for a trapped hole found one that is bound by 0.05 eV, but only 18% of it lies on its leading atom. The distortion that traps the hole costs 0.23 eV, so that its light would peak at 1.79 eV. With a calculated band mass of 0.88 free-electron masses, a hydrogen-like model would bind the hole at a charge of −1 by roughly 0.27 eV, though it doesn't hold for so tight an orbit."], "on_the_method": {"known_error": "This sort of defect wasn't checked systematically, but donors' levels deeper than 0.1 eV were 0.4 eV from measured ones on average, and anion vacancies' 0.6 eV; formation energies were 0.5 eV off for Schottky and Frenkel pairs, nearly all in halides, and a like calculation of neutral oxygen vacancies was 0.8 eV off."}}, "run_times": {"this_property": ["Our DFT code, r²SCAN single point, 2 runs (48 atoms): 22 s (12 k-points) and 33 s (45 k-points) on 16 vCPUs (AMD EPYC).", "Our DFT code, r²SCAN single point with band energies, 3 runs (48 atoms): from 36 s (16 k-points, bands at 4 k-points) to 1.9 min (12 k-points, bands at 57 k-points) on 16 vCPUs (AMD EPYC), summing to 4.0 min.", "Our DFT code, HSE06 single point with band energies (48 atoms, 4 k-points, bands at 3 k-points): 1.9 h on 32 vCPUs (AMD EPYC).", "Our DFT code, r²SCAN DFPT Γ-point phonons, permittivity and Born charges with their ground state (48 atoms, 12 k-points, further k-points of its own for the field's response): 8.6 min on 16 vCPUs (AMD EPYC).", "pydefect, finite-size charge corrections, 28 runs: 2 to 6 s each on 4 vCPUs (AMD EPYC), summing to 89 s.", "Its runs, timed or not, include those on the perfect crystal, and any on an element, but not those behind its hull of competing phases."]}}